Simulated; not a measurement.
{"formula": "SrY2Te4", "space_group": "P2/m", "property": "effective masses", "method": {"name": "r²SCAN+rVV10 without spin–orbit coupling or phonons, as the bare bands' conductivity masses, averaged over each edge's carriers at 300 K", "program": "The DFT code and BoltzTraP2 26.3.1", "known_error": "In our tests against HSE06 with spin–orbit coupling, r²SCAN's mean masses were 8% off for the electrons of 12 semiconductors and 13% off for the holes of nine, which were mostly too light."}, "notes": ["A carrier's mass is the harmonic mean over directions.", "The distance to the next band is the least at one k-point, among the states within 0.1 eV of the edge.", "Spin–orbit coupling on its heavy atoms can change the masses markedly.", "The remaining notes are on the crystal's structure and ground state.", "Without spin–orbit coupling, a narrow gap in r²SCAN+rVV10 of a compound of Sb, Te, Hg or Tl can be too wide as well as too narrow.", "With spin–orbit coupling a gap in r²SCAN+rVV10 is usually too narrow, so it needn't be nearer the real one than the gap without."], "caution": "The crystal's structure or ground state is in some doubt; see the notes after the results.", "structure": {"cell": {"a": 7.536, "b": 4.436, "c": 7.993, "beta": 107.76}, "sites": [["Sr", "1a", 0, 0, 0], ["Y", "1f", 0, 0.5, 0.5], ["Y", "1g", 0.5, 0, 0.5], ["Te", "2m", 0.2447, 0, 0.7279], ["Te", "2n", 0.2644, 0.5, 0.2664]], "relaxed_in": "r²SCAN+rVV10", "starting_structure": "a calculated one, made by putting other elements into a structure from the Materials Project or the Crystallography Open Database and relaxing it with the learned potential PET-OMat"}, "values": {"electron_mass_mₑ": 0.4, "electron_masses_by_direction_mₑ": {"along b": 0.26, "along [101]": 0.31, "at 2° from [10−1]": 2.9}, "electron_density_of_states_mass_mₑ": 0.6, "effective_density_of_conduction_states_at_300_K_per_cm3": 1.2e+19, "conduction_bottom_at": "Γ", "distance_to_the_next_conduction_band_eV": 1.19, "hole_mass_mₑ": 0.49, "hole_masses_by_direction_mₑ": {"along a": 0.28, "along b": 0.53, "normal to the ab plane": 1.5}, "hole_density_of_states_mass_mₑ": 0.62, "effective_density_of_valence_states_at_300_K_per_cm3": 1.2e+19, "valence_top_at": "Γ", "distance_to_the_next_valence_band_eV": 0.0}, "ground_state": {"method": "r²SCAN+rVV10", "program": "dft", "energy_above_hull_meV_per_atom": 17, "magnetic_order": "none"}, "notes_on_the_results": {"notes": ["The remaining notes are on the crystal's structure and ground state.", "The crystal lies 17 meV per atom above another structure of this formula, one built by analogy with a form of BaY₂Te₄, in space group Pnma."]}, "run_times": {"this_property": ["r²SCAN+rVV10 single point with band energies, 5 runs (7 atoms, 100 k-points): from 8 s (bands at 72 k-points) to 14 s (bands at 320 k-points) on 16 vCPUs (AMD EPYC), summing to 57 s.", "BoltzTraP2, band interpolation and Boltzmann transport (7 atoms, 5 bands, 565 irreducible k-points): 5 s on 4 vCPUs (Intel Xeon).", "Together these used 16 vCPU-minutes."]}}